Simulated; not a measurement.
{"formula": "BaAlRuO6", "space_group": "P312", "property": "Bader charges", "method": {"name": "r²SCAN, with Bader's analysis of the density", "program": "our DFT code", "known_error": "In our tests on over 100 crystals, our DFT code's and VASP's mean charges of an element differed by 0.01 e in the median, and by about 0.3 e at most, in perchlorates, where our DFT code's match a calculation with all the electrons."}, "notes": ["A Bader charge is not an oxidation state: in a salt it's usually smaller, and in an alloy it also counts how the atoms share the space.", "Our own script averages the atoms' charges, and gives any maximum of the density on a bond between two like atoms of a non-metal or metalloid to those atoms.", "The remaining notes are on the crystal's structure and ground state.", "r²SCAN can choose the wrong magnetic order, or give one to a crystal that really has none."], "caution": "The crystal's structure or ground state is in some doubt; see the notes after the results.", "values": {"mean_charges_e": {"Ba": 1.72, "Al": 2.58, "Ru": 2.37, "O": -1.11}, "mean_basin_volumes_Å3": {"Ba": 25.1, "Al": 3.2, "Ru": 9.1, "O": 14.7}}, "structure": {"cell": {"a": 5.073, "c": 5.644}, "sites": [["Ba", "1a", 0, 0, 0], ["Al", "1d", "1/3", "2/3", 0.5], ["Ru", "1f", "2/3", "1/3", 0.5], ["O", "6l", 0.411, 0.0017, 0.6932]], "relaxed_in": "r²SCAN", "starting_structure": "a calculated one from the Alexandria database"}, "ground_state": {"method": "r²SCAN", "program": "our DFT code", "energy_above_hull_meV_per_atom": 95, "magnetic_order": "antiferromagnetic"}, "notes_on_the_results": {"notes": ["The remaining notes are on the crystal's structure and ground state.", "Without a U, the gap in r²SCAN of a compound with moments on an open d shell can be several times too narrow.", "The ground state leaves out spin–orbit coupling, which is strong on Ru, and can change or remove the moments, and with them the order and any gap."]}, "run_times": {"this_property": ["Our DFT code, r²SCAN single point with Bader charges (18 atoms, 256 k-points, spin-polarised): 49 s on 16 vCPUs (AMD EPYC)."]}}